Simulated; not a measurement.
{"fragment": "CC(O)CHC(CF2)O", "formula": "C5HO2F2", "face": "θ-CuAl₂(101)", "about": "Part of a network of reactions for the thermal atomic layer deposition of CuAl2 on itself. The slab was cut from the crystal at rev-vdW-DF2's lattice (a = 6.044, c = 4.870 Å), and is 6.3 Å thick, with its lowest 42% of atoms held and Al and Cu outermost. In rev-vdW-DF2 its surface energy is 20% above that of the lowest face that was tried, (001), at chemical potentials midway between those of the film's equilibria with its two neighbouring solids. In rev-vdW-DF2's tests of this slab with Cl, CO and an adatom, a finer k-mesh than the energies' moved an energy of adsorption by up to 0.03 eV (2.5%), a wider cell (where the site was the same) by 0.01 eV (1.1%), and more held layers by 0.11 eV (10.4%), where the percentages are of those energies' mean size. By rev-vdW-DF2's static energies this ending would take up more Al even at the film's Al-poor limit, so a lone fragment here binds to a face that would probably be partly covered. The film is taken to be this form of the crystal, though it may grow in another, or be amorphous.", "method": "Plane-wave PAW DFT. rev-vdW-DF2 made the structures and vibrations, from starts that learned potentials proposed, and r²SCAN+rVV10, optB88-vdW and RPBE are single points on those structures. optB88-vdW is close kin to rev-vdW-DF2, so their agreement shows little, and RPBE has no dispersion, so it binds large fragments too weakly. A star marks what is adsorbed. Each fragment is alone in its cell on a clean face, where a film that grows is crowded and rough. Energies are electronic, with no zero-point energy unless they say so. The slab is Al48Cu24, with its lowest 30 atoms held, in a cell of 1.41 nm² by 25 Å, with a dipole correction. Its k-mesh is 2×2 shifted for structures and 3×3 shifted for energies, which are extrapolated from a Gaussian smearing of 0.2 eV. Each energy had a search for lower electronic states. rev-vdW-DF2's also tested for a magnet, and the other methods have spin only where it found one. Free molecules and solids were relaxed in rev-vdW-DF2 too, in cells and meshes of their own, and each method has one cutoff for them and the slab. Atoms count as bonded within 1.22 times the sum of their covalent radii plus 0.1 Å, and hollows of different stacking aren't told apart. Wavenumbers are with the slab held still, so by the reduced mass the stretch of a bond to one of its atoms is too low, by up to about half where that atom is much the lighter.", "search": "The learned potential PET-MAD relaxed 112 starts, which were made by docking it at random sites. It then tried 96 changes to the lowest. Another learned potential relaxed 144 more starts. DFT relaxed 5 of the proposed structures.", "known_errors": ["Against 9 binding energies of H, O and small molecules on Ru, Rh and Ir, derived from measurements, the mean absolute error was 0.33 eV (29% of the mean size) in rev-vdW-DF2, 0.49 (43%) in r²SCAN+rVV10, 0.33 (29%) in optB88-vdW and 0.29 (25%) in RPBE. In rev-vdW-DF2, all of them were too strong. RPBE's error is mostly that of NH₃ and two alkanes, which it binds too weakly or not at all. In rev-vdW-DF2, 7 differences between them of over 0.2 eV (0.61 on average) were 25% off, and 100% had the right sign. So rev-vdW-DF2 missed our pass mark (0.2 eV and 25%, with differences under 50% off and 85% right in sign). Trends between faces are barely tested. No measured case had a halogen, a precursor or a large ligand, or was on Mo or a compound.", "A random 75 early fragments were searched again, about three times as hard and from another seed. In rev-vdW-DF2 that found a state over 0.1 eV lower (3% of a mean formation energy) in 6 of them, by at most 0.8 eV. The larger ones among them had had about 50 to 65 starts on PET-MAD, where later ones have 112."], "first_starts_that_became_something_else_on_PET-MAD": {"CC(O)CHC(CF)O* + F*": 19, "CCCHC(CF2)O* + O*": 5, "cyclo[C(O)CCF2C(O)CH]*": 4, "cyclo[C(O)CCH(C(CF2)(O))]*": 3, "others": 12}, "formation_energy_eV": {"reaction": "5 CH4(g) + 2 H2O(g) + 2 HF(g) → CC(O)CHC(CF2)O* + 12.5 H2(g)", "rev-vdW-DF2": 7.41, "r²SCAN+rVV10": 8.12, "optB88-vdW": 7.04, "RPBE": 10.01, "range": "2.97 eV, 36% of their mean size (1.08 eV without RPBE)", "signs": "agree"}, "in_rev-vdW-DF2": {"bonded": "C to 4 Al; C to 1 Al; O to 1 Al (×2); C to 1 Cu", "bonds_to_the_slab_Å": {"C1–Al(s)": [2.01, 2.04, 2.1, 2.32], "C2–Al(s)": [2.45], "O3–Al(s)": [1.84], "O7–Al(s)": [1.78], "C8–Cu(s)": [2.12]}, "own_bonds_Å": {"C1–C2": 1.45, "C2–O3": 1.36, "C2–C4": 1.41, "C4–C6": 1.41, "C6–O7": 1.33, "C6–C8": 1.46, "C8–F9": 1.38, "C8–F10": 1.36}, "bader_charge_e": -3.72, "bader_charges_e": {"C1": -1.97, "C2": 0.54, "O3": -1.28, "C4": -0.06, "C6": 0.63, "O7": -1.32, "C8": 0.95, "F9": -0.65, "F10": -0.63}, "work_function_eV": {"clean": 4.6, "with_it": 4.92}, "d_band_centre_of_the_bonded_atoms_when_clean_eV": -3.3, "largest_move_of_a_slab_atom_Å": 0.63, "poses_and_their_eV_above_it_on_the_structures_mesh": [["C to 4 Al; C to 1 Al; O to 1 Al (×2); C to 1 Cu", 0.0], ["C to 3 Al and 1 Cu; O to 1 Al (×2)", 0.06], ["C to 2 Al and 1 Cu; C to 1 Cu; O to 1 Al (×2); C to 1 Al (×2)", 0.19], ["C to 3 Al and 1 Cu; C to 1 Al (×2); O to 1 Al (×2)", 0.33]], "structure_Å": "C1 0.00 0.00 0.05; C2 0.91 -0.29 1.15; O3 1.90 0.62 1.34; C4 1.00 -1.51 1.84; H5 1.92 -1.72 2.40; C6 0.00 -2.50 1.81; O7 -1.26 -2.21 1.49; C8 0.28 -3.92 1.90; F9 1.49 -4.23 2.47; F10 -0.67 -4.68 2.52; Al(s) 0.93 -0.34 -1.80; Al(s) -1.36 1.44 -0.28; Al(s) 1.49 1.78 -0.04; Al(s) -1.35 -1.51 -0.14; Cu(s) 0.16 -4.25 -0.20"}, "run_times": ["a search for a fragment's poses with the learned potential PET-MAD (82 atoms): 1,064 s on 16 vCPUs (AMD EPYC).", "relaxations with a learned potential, and not DFT (82 atoms): 11 s on one shared H100.", "rev-vdW-DF2 relaxation of a slab, 6 runs (72 to 82 atoms): 53 to 296 s each on 16 vCPUs (AMD EPYC, Intel Xeon).", "rev-vdW-DF2 single point on a slab, with a search for lower electronic states, 4 runs (72 to 82 atoms): 18 to 927 s each on 16 vCPUs (AMD EPYC, Intel Xeon).", "r²SCAN+rVV10 single point on a slab, with a search for lower electronic states, 2 runs (72 to 82 atoms): 322 to 327 s each on 16 vCPUs (Intel Xeon).", "optB88-vdW single point on a slab, with a search for lower electronic states, 2 runs (72 to 82 atoms): 32 to 62 s each on 16 vCPUs (AMD EPYC, Intel Xeon).", "RPBE single point on a slab, with a search for lower electronic states, 2 runs (72 to 82 atoms): 27 to 56 s each on 16 vCPUs (AMD EPYC).", "rev-vdW-DF2 force constants of an adsorbate by finite differences in the DFT code, 2 runs (82 atoms): 773 to 789 s each on 16 vCPUs (Intel Xeon)."]}